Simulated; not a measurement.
{"material": "amorphous SiO₂/largely crystalline HfO₂ with an oxide layer of 50% In and 50% Na", "family": "dipole layers between amorphous silica and largely crystalline hafnia", "design": {"dopant": "Na", "codopant": "In", "share": 50}, "added_cations_1e14_per_cm2": {"In": 3.63, "Na": 3.63}, "method": "Learned potentials made this structure. NEP89 quenched the two films, and PET-MAD relaxed them, and then, with every mass set to 25 u, melted the middle of the stack at 5000 K, held it at 3200 K for 4.5 ps, cooled it to 1400 K in 9 ps and then to 100 K, and relaxed it. r²SCAN at 500 eV (PAW, Γ point, dipole correction) then relaxed it for up to 12 steps, towards 0.12 eV/Å. Atoms tagged 0 stayed where the potentials put them, and those tagged 2 moved as one body. The undoped stacks' and crystalline oxides' values were calculated beforehand in the DFT code, with the same PAW files. A threshold shift is the vacuum step of a blank, which is the same stack with a layer of HfO₂, less this stack's.", "check_against_measurements": "This method missed its check: for six elements, differences between mean shifts were 0.32 V off, where 0.25 was allowed and predicting no change gives 0.44. That supports a large change's direction, and not its size. The other quantities are unchecked. No measured shift was compared for In. No measured shift was compared for Na.", "limits": "There is no silicon channel, gate metal or fixed charge, and the layer was put at the interface by hand. The potentials have no explicit long-range electrostatics. PET-MAD's energies favour large dipoles more than r²SCAN's do, so it probably exaggerates differences between layers. The slab's free faces can set its gap. The melt's height is fixed by an assumed volume for each oxide, which the added thickness mostly repeats.", "note": "This is one small glass. Its step scatters from glass to glass by 0.6 to 1.2 V, depending on the layer, so only the mean of many is a prediction. A state's shares are as the DFT code divides it among the atoms, and another division would give other shares.", "zero_of_the_shifts": "The blank only adds HfO₂ to HfO₂, which should shift nothing, yet its vacuum step lies 0.26 ± 0.05 V from that of the stack with no layer, for an unknown cause. So the zero of these shifts is unsure by about that much, and those from the blank were mostly more negative than the measured ones.", "threshold_shift_of_all_cells_V": {"mean": -0.918, "standard_error": 0.085, "cells": 128, "mean_from_the_stack_with_no_layer": -0.653}, "r2SCAN": {"vacuum_step_hafnia_less_silica_eV": 0.57, "slab_gap_eV": 2.199, "highest_filled_state_shares": {"Si": 0.0, "O": 0.95, "Hf": 0.04, "Na": 0.0, "In": 0.0}, "lowest_empty_state_shares": {"Si": 0.01, "O": 0.49, "Hf": 0.04, "Na": 0.01, "In": 0.46}, "threshold_shift_V": -1.966, "largest_force_left_eV_per_angstrom": 0.096, "dopants": {"In": {"effective_coordination_number": 4.29, "oxygen_bond_angstrom": 2.094, "share_of_its_oxygens_on_Si": 0.2, "share_of_its_oxygens_on_Hf": 0.8}, "Na": {"effective_coordination_number": 4.05, "oxygen_bond_angstrom": 2.436, "share_of_its_oxygens_on_Si": 0.83, "share_of_its_oxygens_on_Hf": 0.17}}, "Si_O_Si_bridges": 43, "oxygens_on_one_Si": 10, "O_O_bonds": 0}, "structure_from_the_learned_potentials": {"cell_angstrom": [10.5, 10.5, 28.0], "elements": "Si O O Si O O O O O O O O O O Si O O O O Si O Si O Si O O O Si O O Si O Si Si O O O O O Si O O Si Si Si Si Si O O O O O O Si Si O O O Si Si Si Si O O O O O O Si Si O O O O Hf O O Hf Hf O O Hf O O O O O Hf Hf O O Hf Hf O O Hf O O O O O Hf O O O Hf Hf Hf O O Hf O O O Hf O O O O O O O O Hf O Hf Hf Hf Hf O O O O O O O O Hf Hf Hf Hf O O O O O Na O Na O Na In In In O O O Na In O", "tags": "1001111100110100100000001010110110011001000101000001100100111100111110012212212222211111122211212111212122211212122211221122112121112212122211111111111111111111", "positions_angstrom": [[5.81, 5.557, 9.664], [6.033, 1.217, 6.058], [3.886, 8.082, 8.374], [3.419, 4.796, 11.527], [1.22, 1.411, 11.624], [10.38, 6.922, 11.433], [10.257, 0.478, 9.514], [7.011, 4.529, 10.043], [4.447, 2.524, 7.784], [1.002, 2.716, 5.021], [3.088, 3.27, 12.028], [7.367, 2.029, 10.637], [8.086, 0.843, 7.743], [1.515, 7.65, 9.508], [3.244, 1.565, 8.314], [6.092, 9.52, 7.59], [2.057, 5.418, 10.887], [9.304, 9.105, 7.792], [6.905, 5.936, 5.786], [1.547, 9.244, 5.625], [5.449, 5.414, 8.037], [9.769, 4.477, 8.253], [0.288, 3.91, 7.153], [2.596, 6.413, 5.748], [6.462, 0.015, 12.135], [10.462, 9.365, 5.345], [7.955, 9.969, 10.007], [6.982, 0.121, 6.76], [3.92, 5.642, 12.777], [4.448, 4.786, 10.282], [2.14, 1.703, 5.636], [8.888, 3.894, 11.876], [6.176, 4.932, 15.46], [4.805, 9.402, 8.561], [7.857, 9.764, 5.692], [9.124, 3.36, 9.208], [1.826, 7.756, 13.021], [8.753, 5.523, 7.563], [1.642, 5.239, 5.15], [2.776, 1.825, 11.367], [5.622, 3.816, 5.885], [9.032, 7.354, 5.729], [8.516, 5.862, 5.999], [7.679, 0.57, 11.22], [4.952, 2.414, 6.234], [0.075, 0.37, 11.132], [9.152, 8.893, 6.157], [4.192, 6.049, 5.728], [2.104, 0.169, 5.084], [2.278, 7.878, 5.043], [9.487, 4.816, 5.138], [2.829, 2.094, 9.752], [3.849, 0.717, 11.83], [5.515, 5.344, 6.401], [2.284, 7.912, 8.125], [5.078, 9.642, 10.14], [2.138, 6.531, 7.303], [2.01, 1.713, 7.272], [8.94, 10.371, 8.754], [0.323, 8.109, 12.553], [0.884, 6.362, 10.3], [8.122, 3.486, 10.53], [3.814, 0.082, 8.152], [1.738, 9.137, 7.228], [0.168, 5.425, 9.222], [0.53, 9.412, 11.557], [6.105, 6.996, 10.147], [4.533, 8.776, 12.723], [4.931, 9.959, 11.73], [0.465, 4.179, 5.563], [3.65, 2.209, 5.286], [5.289, 6.316, 15.291], [7.301, 10.161, 22.913], [2.053, 3.15, 22.93], [7.564, 8.414, 18.805], [2.053, 10.155, 22.918], [4.496, 6.647, 22.979], [2.363, 8.397, 18.806], [5.925, 3.15, 21.439], [9.74, 3.154, 22.976], [7.3, 3.158, 22.906], [0.68, 10.156, 21.446], [9.742, 6.657, 22.97], [8.088, 1.85, 14.263], [8.944, 8.514, 17.165], [3.462, 3.164, 19.149], [3.49, 6.63, 18.952], [4.881, 3.129, 17.658], [7.637, 4.954, 18.831], [2.053, 6.657, 22.929], [4.496, 3.145, 22.974], [0.682, 3.157, 21.455], [2.364, 4.912, 18.904], [5.3, 10.344, 15.458], [10.066, 4.905, 21.161], [4.937, 10.115, 17.426], [2.089, 8.403, 20.966], [8.733, 10.149, 19.147], [6.191, 10.178, 19.182], [6.333, 1.564, 17.286], [7.337, 8.405, 20.961], [3.586, 7.276, 13.782], [10.064, 8.406, 21.155], [1.018, 6.64, 19.355], [2.092, 4.908, 20.973], [8.595, 8.406, 22.543], [3.345, 1.398, 22.552], [7.62, 1.398, 18.828], [3.442, 10.14, 18.984], [7.339, 4.913, 20.957], [2.369, 1.388, 18.827], [4.496, 10.148, 22.977], [8.709, 3.144, 19.043], [9.742, 10.156, 22.969], [8.592, 1.405, 22.54], [7.336, 1.406, 20.955], [0.992, 1.364, 17.35], [6.127, 6.597, 19.214], [10.064, 1.408, 21.156], [4.809, 1.398, 21.155], [0.944, 10.17, 19.35], [6.32, 4.978, 17.16], [4.814, 4.902, 21.164], [3.345, 8.397, 22.552], [6.173, 3.23, 19.263], [4.898, 6.747, 17.471], [8.592, 4.905, 22.544], [10.204, 10.154, 17.76], [5.927, 10.151, 21.444], [0.904, 3.161, 19.27], [0.966, 8.492, 17.37], [6.247, 8.323, 17.28], [2.089, 1.41, 20.967], [4.813, 8.399, 21.161], [9.029, 1.354, 17.248], [7.302, 6.656, 22.923], [1.019, 4.897, 17.388], [0.683, 6.656, 21.452], [5.931, 6.652, 21.449], [3.348, 4.898, 22.557], [10.172, 3.132, 17.594], [2.544, 6.56, 15.285], [3.802, 1.468, 17.295], [9.039, 4.91, 17.302], [5.432, 3.46, 15.386], [8.645, 6.706, 19.14], [7.966, 7.527, 11.106], [0.184, 3.591, 15.181], [7.924, 7.588, 15.148], [9.164, 0.663, 11.936], [2.913, 4.571, 8.553], [1.898, 4.727, 15.544], [8.946, 3.671, 13.945], [10.191, 6.736, 17.688], [3.657, 4.752, 17.146], [7.557, 5.072, 14.655], [3.754, 8.421, 17.179], [9.332, 0.011, 14.154], [6.334, 1.506, 15.119], [9.628, 8.326, 13.571]]}, "structure_after_r2SCAN": {"cell_angstrom": [10.5, 10.5, 28.0], "elements": "Si O O Si O O O O O O O O O O Si O O O O Si O Si O Si O O O Si O O Si O Si Si O O O O O Si O O Si Si Si Si Si O O O O O O Si Si O O O Si Si Si Si O O O O O O Si Si O O O O Hf O O Hf Hf O O Hf O O O O O Hf Hf O O Hf Hf O O Hf O O O O O Hf O O O Hf Hf Hf O O Hf O O O Hf O O O O O O O O Hf O Hf Hf Hf Hf O O O O O O O O Hf Hf Hf Hf O O O O O Na O Na O Na In In In O O O Na In O", "tags": "1001111100110100100000001010110110011001000101000001100100111100111110012212212222211111122211212111212122211212122211221122112121112212122211111111111111111111", "positions_angstrom": [[5.799, 5.605, 9.652], [6.033, 1.217, 6.058], [3.886, 8.082, 8.374], [3.382, 4.848, 11.532], [1.258, 1.421, 11.6], [10.307, 6.952, 11.373], [10.267, 0.583, 9.438], [6.965, 4.546, 10.008], [4.447, 2.524, 7.784], [1.002, 2.716, 5.021], [3.104, 3.308, 12.007], [7.339, 2.069, 10.598], [8.086, 0.843, 7.743], [1.51, 7.635, 9.495], [3.244, 1.565, 8.314], [6.092, 9.52, 7.59], [2.004, 5.408, 10.881], [9.304, 9.105, 7.792], [6.905, 5.936, 5.786], [1.547, 9.244, 5.625], [5.449, 5.414, 8.037], [9.769, 4.477, 8.253], [0.288, 3.91, 7.153], [2.596, 6.413, 5.748], [6.504, 0.059, 12.11], [10.462, 9.365, 5.345], [8.002, 10.009, 10.013], [6.982, 0.121, 6.76], [3.803, 5.69, 12.801], [4.423, 4.896, 10.297], [2.14, 1.703, 5.636], [8.951, 3.992, 11.709], [6.046, 5.221, 15.118], [4.805, 9.402, 8.561], [7.857, 9.764, 5.692], [9.068, 3.339, 9.12], [1.78, 7.856, 12.816], [8.753, 5.523, 7.563], [1.642, 5.239, 5.15], [2.798, 1.867, 11.351], [5.622, 3.816, 5.885], [9.032, 7.354, 5.729], [8.516, 5.862, 5.999], [7.713, 0.636, 11.203], [4.952, 2.414, 6.234], [0.084, 0.446, 11.056], [9.152, 8.893, 6.157], [4.192, 6.049, 5.728], [2.104, 0.169, 5.084], [2.278, 7.878, 5.043], [9.487, 4.816, 5.138], [2.83, 2.129, 9.733], [3.906, 0.793, 11.791], [5.515, 5.344, 6.401], [2.284, 7.912, 8.125], [5.114, 9.694, 10.115], [2.138, 6.531, 7.303], [2.01, 1.713, 7.272], [8.961, 10.392, 8.743], [0.267, 8.206, 12.415], [0.848, 6.367, 10.295], [8.099, 3.517, 10.454], [3.814, 0.082, 8.152], [1.738, 9.137, 7.228], [0.158, 5.409, 9.22], [0.473, 9.444, 11.346], [6.135, 7.055, 10.082], [4.553, 8.841, 12.643], [4.974, 10.036, 11.697], [0.465, 4.179, 5.563], [3.65, 2.209, 5.286], [5.188, 6.631, 14.966], [7.177, 10.505, 22.541], [1.93, 3.494, 22.558], [7.449, 8.763, 18.436], [1.93, 10.498, 22.546], [4.373, 6.991, 22.607], [2.233, 8.732, 18.44], [5.802, 3.494, 21.067], [9.617, 3.498, 22.604], [7.177, 3.501, 22.534], [0.557, 10.499, 21.075], [9.619, 7.001, 22.598], [7.917, 2.096, 13.921], [8.814, 8.889, 16.786], [3.352, 3.494, 18.804], [3.364, 6.962, 18.602], [4.758, 3.442, 17.32], [7.534, 5.292, 18.464], [1.929, 7.001, 22.557], [4.373, 3.489, 22.602], [0.559, 3.5, 21.084], [2.242, 5.242, 18.56], [5.098, 10.664, 15.088], [9.942, 5.248, 20.789], [4.795, 10.437, 17.066], [1.966, 8.746, 20.595], [8.612, 10.493, 18.796], [6.072, 10.522, 18.793], [6.206, 1.898, 16.906], [7.214, 8.748, 20.59], [3.526, 7.424, 13.69], [9.94, 8.75, 20.783], [0.889, 6.985, 18.973], [1.969, 5.251, 20.602], [8.472, 8.749, 22.172], [3.221, 1.741, 22.18], [7.494, 1.742, 18.455], [3.323, 10.47, 18.612], [7.215, 5.256, 20.586], [2.247, 1.724, 18.47], [4.372, 10.491, 22.605], [8.594, 3.488, 18.667], [9.618, 10.499, 22.598], [8.468, 1.749, 22.169], [7.212, 1.749, 20.583], [0.87, 1.698, 16.992], [6.011, 6.928, 18.846], [9.941, 1.752, 20.785], [4.686, 1.742, 20.783], [0.838, 10.511, 18.984], [6.208, 5.29, 16.794], [4.691, 5.245, 20.792], [3.221, 8.741, 22.18], [6.068, 3.56, 18.893], [4.777, 7.068, 17.154], [8.469, 5.248, 22.172], [10.078, 10.505, 17.423], [5.803, 10.495, 21.072], [0.796, 3.49, 18.906], [0.836, 8.854, 17.004], [6.13, 8.639, 16.902], [1.965, 1.754, 20.595], [4.689, 8.742, 20.789], [8.897, 1.687, 16.875], [7.179, 7.0, 22.551], [0.894, 5.21, 17.058], [0.56, 6.999, 21.08], [5.808, 6.995, 21.077], [3.224, 5.242, 22.185], [10.063, 3.46, 17.239], [2.397, 6.883, 15.181], [3.67, 1.799, 16.934], [8.914, 5.252, 16.908], [5.266, 3.781, 15.02], [8.529, 7.056, 18.744], [7.95, 7.565, 11.166], [0.101, 3.856, 14.913], [7.704, 7.894, 14.936], [9.204, 0.774, 11.882], [2.876, 4.574, 8.604], [1.829, 4.987, 15.252], [8.844, 3.902, 13.769], [10.082, 7.078, 17.291], [3.552, 5.067, 16.804], [7.404, 5.348, 14.27], [3.637, 8.739, 16.819], [9.165, 0.196, 14.12], [6.136, 1.822, 14.757], [9.553, 8.489, 13.394]]}, "run_times": ["melt and quench of 2 cells with the learned potential PET-MAD, 64 runs (160 atoms): 1,886 to 6,805 s each on 4 vCPUs (AMD EPYC, Intel Xeon).", "r²SCAN relaxation, 128 runs (160 atoms): 115 to 591 s each on 16 vCPUs (AMD EPYC, Intel Xeon).", "HSE06 single point, 4 runs (160 atoms): 429 to 851 s each on 16 vCPUs (AMD EPYC, Intel Xeon)."]}